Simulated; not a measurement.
{"formula": "BaCa2MgSi2O8", "space_group": "P-3", "property": "point defect", "of": {"defect": "O vacancy", "site": ["O", "6g", 0.1163, 0.3544, 0.6752]}, "method": {"name": "DD-RSH-CAM supercell at one k-point, with the atoms held where r²SCAN left them after a search in PBEsol, and corrected for its size", "program": "VASP 6.6.1, with our DFT code for the band gap and the permittivities, and pydefect 0.10.1 for the correction", "known_error": "Seven anion vacancies' levels were 0.2 eV from measured ones on average."}, "notes": ["Only the nearest neighbours are listed, so longer bonds may be left out.", "In our tests on nine oxides of Zn, Cd or main-group metals, DD-RSH-CAM's gap was always wider than the measured one, by 0.7 eV on average. So this gap may be too wide, and levels may lie nearer one edge or both than is given.", "The remaining notes are on the crystal's structure and ground state.", "The gap in r²SCAN is typically 20 to 30% too narrow, by our tests."], "caution": "Some of these results are doubtful; see the notes after them.", "structure": {"cell": {"a": 5.425, "c": 6.8}, "sites": [["Ba", "1a", 0, 0, 0], ["Ca", "2d", "1/3", "2/3", 0.3407], ["Mg", "1b", 0, 0, 0.5], ["Si", "2d", "1/3", "2/3", 0.7727], ["O", "2d", "1/3", "2/3", 0.0085], ["O", "6g", 0.1163, 0.3544, 0.6752]], "relaxed_in": "r²SCAN", "starting_structure": "a measured one from the Crystallography Open Database"}, "values": {"host_band_gap_eV": 8.81, "stable_charges": [2, 0, -2], "further_charges_may_be_stable": true, "transition_levels": [{"charges": "+2/0", "above_valence_band_eV": 4.93, "below_conduction_band_eV": 3.88}, {"charges": "0/-2", "above_valence_band_eV": 8.04, "below_conduction_band_eV": 0.77}]}, "ground_state": {"method": "r²SCAN", "program": "our DFT code", "energy_above_hull_meV_per_atom": 0, "magnetic_order": "none"}, "notes_on_the_results": {"notes": ["Charges from +2 to −4 were calculated, in a supercell of 112 atoms whose images lie 10.9 Å apart. There, at one mean-value k-point, away from Γ, VASP relaxed 16 defect structures with PBEsol, and then, with r²SCAN, the best at each charge that the defect held. A relaxation stops, often at its first step in the second functional, once it is predicted to gain under 4 meV more in the first or 8 meV in the second, and that gain is counted. One that runs out of steps may have up to 50 meV left. The size correction (after Kumagai and Oba) uses a static permittivity of 10.2 to 13.8 by axis. Of two sites it is on the one that is lowest at a charge of +2, by 1.17 eV in PBEsol. Its other charges were started only there, and on another site its levels may differ.", "VASP then ran DD-RSH-CAM on seven of the defect's structures and on the perfect cell, with the atoms held. Those are the states that were stable in r²SCAN or might become so, and the hybrid hasn't tested any other charge. The valence-band top is the perfect cell's highest level, moved by r²SCAN's step from its k-point to the true top, and the gap of 8.8 eV is DD-RSH-CAM's by our DFT code. DD-RSH-CAM's share of exact exchange falls from 100% at short range to 32% at long range, which is the inverse of the crystal's electronic permittivity, and is half way between at 0.3 Å.", "The study in r²SCAN has these doubts. A charge more negative than −2 would be unusual for this defect, and isn't counted. Whether a charge more negative than −2 is stable isn't known, since that turns on an energy that this method can't give. The hybrid ran only on its structures, so a level beside a charge of −3 isn't settled here either.", "As the Fermi level rises through the gap, the defect's charge seems to go from +2 to 0, then −2, then −4. (+2/0) lies 4.93 eV above the valence-band top and 3.88 eV below the conduction-band bottom. It takes more than one electron at once (negative U), and there the charge +1 lies 0.37 eV higher. (0/−2) lies 8.04 eV above the valence-band top and 0.77 eV below the conduction-band bottom. It takes more than one electron at once, but there the charge −1 lies 0.04 eV higher, so near that a negative U isn't shown. (−2/−4) isn't settled, and came out 8.27 eV above the valence-band top and 0.53 eV below the conduction-band bottom. It takes more than one electron at once (negative U), and there the charge −3 lies 0.11 eV higher.", "Counting from the valence-band top, the study from r²SCAN's energies, in HSE06's gap of 6.9 eV, has (+2/0) at 3.46 eV; (0/−1) at 6.62 eV; (−1/−2) at 6.65 eV; (−2/−3) at 6.87 eV; (−3/−4) at 6.90 eV. That puts (+2/0) 3.47 eV, (0/−1) 0.31 eV, (−1/−2) 0.28 eV, (−2/−3) 0.06 eV and (−3/−4) 0.03 eV below HSE06's conduction-band bottom. Not all of that study's levels are settled.", "At a charge of +2, its nearest Si (at first 1.64 Å away) moves about 0.95 Å outwards. At a charge of 0, its nearest Si (at first 1.64 Å away) moves about 0.15 Å inwards. At a charge of −2, one O atom nearby moves 1.2 Å, and then has 1 Si at 1.71 Å and 2 Ca at 2.31 to 2.58 Å. At a charge of −4, one Si atom nearby moves 1.1 Å, and then has 1 O at 1.74 Å.", "At a charge of 0, DD-RSH-CAM leaves a force of 1.0 eV/Å, net of any in the perfect cell, on an atom, so that state might gain up to some tenths of an eV by relaxing.", "At a charge of −4 the defect has more electrons than its kind usually holds. The extra electrons may be trapped on the host's atoms beside it, and no run shows whether they would be lower if trapped far away.", "The remaining notes are on the crystal's structure and ground state.", "Learned potentials relaxed some other structures of this formula and put them higher, and DFT didn't calculate them, so one may still be lower."]}, "run_times": {"this_property": ["Our DFT code, r²SCAN DFPT permittivity and Born charges with their ground state (14 atoms, 72 k-points, further k-points of its own for the field's response): 7 s on 16 vCPUs (AMD EPYC).", "Our DFT code, RPA@r²SCAN dielectric matrix at one q-point with its ground state (14 atoms, 3 k-points, 723 empty bands, 150 eV screening cutoff): 7 s on 16 vCPUs (AMD EPYC).", "Our DFT code, DD-RSH-CAM single point (14 atoms, 36 k-points): 23 s on 16 vCPUs (AMD EPYC).", "Our DFT code, DD-RSH-CAM's screened stand-in single point with band energies (14 atoms, 36 k-points, bands at 1 k-point): 29 s on 16 vCPUs (AMD EPYC).", "Our DFT code, r²SCAN single point (14 atoms, 72 k-points): 8 s on 4 vCPUs (AMD EPYC).", "Our DFT code, HSE06 single point with band energies (14 atoms, 36 k-points, bands at 1 k-point): 34 s on 16 vCPUs (AMD EPYC).", "Our DFT code, r²SCAN single point with band energies (14 atoms, 135 k-points, bands at 4 k-points): 8 s on 4 vCPUs (AMD EPYC).", "Our DFT code, r²SCAN DFPT Γ-point phonons, permittivity and Born charges with their ground state (14 atoms, 72 k-points, further k-points of its own for the field's response): 18 s on 16 vCPUs (AMD EPYC).", "pydefect, finite-size charge corrections, 25 runs: 2 to 4 s each on 4 vCPUs, summing to 57 s.", "Its runs, timed or not, include those on the perfect crystal, and the semilocal search for the defect's structures."]}}